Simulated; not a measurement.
{"formula": "BaZnSn", "space_group": "P6_3/mmc", "property": "electron–phonon coupling and superconductivity", "method": {"name": "Harmonic phonons and their coupling to the electrons by linear response in r²SCAN, without spin–orbit coupling, and then the isotropic Eliashberg equations, with an assumed μ* of 0.13, the conventional value (arXiv:cond-mat/9604124), which we take at the phonons' root mean square energy", "program": "dft", "known_error": "In our tests on 39 superconductors it gave 0.3 to 5.5 times the measured transition temperature, and typically 1.3 times, on 20 its λ was typically 1.5 times the value inferred from experiment, and a few metals that hardly superconduct, or don't, got transitions of up to 12 K."}, "notes": ["The mesh of phonons stands for a supercell 14 Å wide. The electrons' smearing of 0.4 eV, with which the phonons were calculated, can hide a weak charge-density wave. For the sums over the Fermi surface, the phonons and their coupling were interpolated onto a much denser mesh.", "With an eighth of the points on the mesh for the Fermi surface, λ comes out within 1%. The full mesh's density of states is within 3% of the converged one. The phonons' own mesh wasn't refined. At q = (0.5, 0, 0) and q = (0.5, 0, 0.5) in the reciprocal axes of the cell that is given, where a distortion would double the primitive cell, the phonons are merely interpolated, so an instability there could be missed.", "A transition temperature of zero means that none was found down to 0.1 K."], "structure": {"cell": {"a": 4.692, "c": 9.977}, "sites": [["Ba", "2a", 0, 0, 0], ["Zn", "2c", "1/3", "2/3", 0.25], ["Sn", "2d", "1/3", "2/3", 0.75]], "relaxed_in": "r²SCAN", "starting_structure": "a measured one from the Crystallography Open Database"}, "values": {"electron_phonon_coupling_lambda": 0.13, "lambda_by_the_element_that_moves": {"Ba": 0.05, "Zn": 0.03, "Sn": 0.05}, "three_lowest_branches_share_of_lambda_percent": 28, "most_strongly_coupled_share_of_the_zone_that_gives_half_of_lambda_percent": 14, "superconducting_temperature_K": 0.0, "superconducting_temperature_at_other_mu_star_K": {"0.10": 0, "0.16": 0}, "superconducting_temperature_anisotropic_K": 0.0, "sommerfeld_coefficient_with_phonon_enhancement_mJ_per_K2_per_mol_of_formula_units": 1.3, "states_of_both_spins_at_fermi_level_per_eV_per_atom": 0.16, "plasma_energy_eV": 1.5, "root_mean_square_fermi_speed_1e6_m_per_s": 0.43, "coupling_weighted_logarithmic_mean_phonon_energy_meV": 9.4, "coupling_weighted_root_mean_square_phonon_energy_meV": 12, "lambda_times_mean_square_phonon_energy_meV2": 17, "phonon_energy_below_which_half_of_lambda_lies_meV": 9.7, "highest_phonon_energy_meV": 22}, "ground_state": {"method": "r²SCAN", "program": "dft", "energy_above_hull_meV_per_atom": 0, "magnetic_order": "none"}, "run_times": {"this_property": ["r²SCAN single point, 2 runs (6 atoms): 6 s (75 k-points) and 11 s (605 k-points) on 4 vCPUs (AMD EPYC).", "r²SCAN relaxation (6 atoms, 256 k-points, 2 steps): 10 s on 4 vCPUs (AMD EPYC).", "r²SCAN DFPT electron–phonon coupling with its ground state, Boltzmann resistivity and Eliashberg equations (6 atoms, 144 k-points, 18-point q-mesh, 3,888-point fine k- and q-mesh): 19 min on 16 vCPUs (Intel Xeon).", "Together these used 5.0 vCPU-hours."]}}